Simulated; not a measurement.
{"material": "amorphous SiO₂/largely crystalline HfO₂ with an oxide layer of 75% B and 25% Ag", "family": "dipole layers between amorphous silica and largely crystalline hafnia", "design": {"dopant": "Ag", "codopant": "B", "share": 75}, "added_cations_1e14_per_cm2": {"Ag": 1.81, "B": 5.44}, "method": "Learned potentials made this structure. NEP89 quenched the two films, and PET-MAD relaxed them, and then, with every mass set to 25 u, melted the middle of the stack at 5000 K, held it at 3200 K for 4.5 ps, cooled it to 1400 K in 9 ps and then to 100 K, and relaxed it. r²SCAN at 500 eV (PAW, Γ point, dipole correction) then relaxed it for up to 12 steps, towards 0.12 eV/Å. Atoms tagged 0 stayed where the potentials put them, and those tagged 2 moved as one body. The undoped stacks' and crystalline oxides' values were calculated beforehand in the DFT code, with the same PAW files. A threshold shift is the vacuum step of a blank, which is the same stack with a layer of HfO₂, less this stack's.", "check_against_measurements": "This method missed its check: for six elements, differences between mean shifts were 0.32 V off, where 0.25 was allowed and predicting no change gives 0.44. That supports a large change's direction, and not its size. The other quantities are unchecked. No measured shift was compared for Ag. No measured shift was compared for B.", "limits": "There is no silicon channel, gate metal or fixed charge, and the layer was put at the interface by hand. The potentials have no explicit long-range electrostatics. PET-MAD's energies favour large dipoles more than r²SCAN's do, so it probably exaggerates differences between layers. The slab's free faces can set its gap. The melt's height is fixed by an assumed volume for each oxide, which the added thickness mostly repeats.", "note": "This is one small glass. Its step scatters from glass to glass by 0.6 to 1.2 V, depending on the layer, so only the mean of many is a prediction. A state's shares are as the DFT code divides it among the atoms, and another division would give other shares.", "zero_of_the_shifts": "The blank only adds HfO₂ to HfO₂, which should shift nothing, yet its vacuum step lies 0.26 ± 0.05 V from that of the stack with no layer, for an unknown cause. So the zero of these shifts is unsure by about that much, and those from the blank were mostly more negative than the measured ones.", "threshold_shift_of_all_cells_V": {"mean": -0.613, "standard_error": 0.095, "cells": 127, "mean_from_the_stack_with_no_layer": -0.352}, "r2SCAN": {"vacuum_step_hafnia_less_silica_eV": -1.863, "slab_gap_eV": 3.409, "highest_filled_state_shares": {"O": 0.4, "Si": 0.0, "Hf": 0.01, "B": 0.02, "Ag": 0.57}, "lowest_empty_state_shares": {"O": 0.39, "Si": 0.0, "Hf": 0.61, "B": 0.0, "Ag": 0.0}, "threshold_shift_V": 0.692, "largest_force_left_eV_per_angstrom": 0.097, "dopants": {"Ag": {"effective_coordination_number": 2.77, "oxygen_bond_angstrom": 2.291, "share_of_its_oxygens_on_Si": 0.0, "share_of_its_oxygens_on_Hf": 0.5}, "B": {"effective_coordination_number": 3.13, "oxygen_bond_angstrom": 1.392, "share_of_its_oxygens_on_Si": 0.24, "share_of_its_oxygens_on_Hf": 0.65}}, "Si_O_Si_bridges": 45, "oxygens_on_one_Si": 6, "O_O_bonds": 0}, "structure_from_the_learned_potentials": {"cell_angstrom": [10.5, 10.5, 29.0], "elements": "O O O O O Si Si O O O O O O O Si O O Si O O O Si Si Si Si O O Si O O O Si O Si O O O O O O O Si O O O Si O Si O O Si Si O O Si O Si O O Si Si O O O Si O Si O O Si O Si Hf Hf Hf Hf Hf O O O O Hf O O Hf O Hf Hf Hf O O O O Hf O Hf O O O O O O O O O O O O O O O Hf Hf O Hf O Hf O O O Hf O Hf O O O O Hf O Hf O Hf Hf Hf O O O O O O O O O Hf B O O B B O B O O B O O O Ag Ag O O B", "tags": "111011110011111000011110100010110000011011011000010000010010110001100001212121212122212122111222111222212211211212212212111122111111212212212211111111111111111111", "positions_angstrom": [[1.158, 7.823, 13.089], [2.507, 7.55, 10.623], [2.143, 4.404, 10.183], [6.349, 4.383, 5.95], [6.928, 9.06, 9.322], [1.569, 6.974, 11.81], [1.846, 4.256, 11.765], [5.232, 9.826, 11.162], [3.03, 7.819, 6.302], [0.044, 4.913, 8.681], [10.222, 0.09, 10.341], [8.535, 6.176, 10.712], [7.749, 0.012, 11.324], [6.226, 5.289, 11.734], [3.836, 9.93, 11.951], [4.617, 9.996, 6.471], [5.6, 1.878, 5.956], [1.66, 4.864, 8.737], [2.139, 3.711, 7.705], [2.273, 5.651, 12.43], [6.898, 7.928, 11.709], [6.579, 3.705, 11.641], [2.489, 8.844, 9.64], [7.954, 4.515, 6.214], [6.968, 6.485, 10.973], [3.749, 8.804, 8.651], [10.024, 2.492, 7.636], [2.183, 3.877, 6.084], [6.535, 3.077, 10.125], [4.959, 3.397, 8.03], [9.597, 9.704, 12.922], [9.469, 3.14, 11.638], [3.728, 3.622, 5.654], [8.817, 10.15, 6.35], [9.662, 0.844, 5.619], [1.021, 2.878, 5.488], [1.15, 9.013, 8.649], [5.461, 2.929, 12.5], [6.285, 6.536, 9.504], [2.187, 6.271, 8.142], [0.286, 3.945, 12.109], [4.081, 2.267, 11.955], [5.723, 0.973, 8.429], [9.516, 8.223, 9.904], [2.684, 9.998, 10.776], [6.803, 7.678, 8.501], [1.872, 5.429, 5.675], [10.202, 9.527, 9.133], [5.679, 7.827, 7.332], [3.84, 0.864, 12.679], [5.149, 3.364, 6.402], [10.038, 2.383, 6.008], [9.385, 9.998, 7.852], [8.171, 4.303, 7.83], [5.798, 0.552, 6.847], [4.181, 2.13, 10.322], [9.48, 3.697, 8.578], [8.848, 3.365, 5.468], [9.674, 1.668, 12.24], [4.233, 8.568, 7.137], [6.72, 9.342, 10.902], [9.304, 3.088, 10.041], [7.244, 10.468, 6.467], [8.555, 5.945, 5.698], [9.135, 7.288, 6.417], [2.784, 3.122, 12.368], [5.359, 2.371, 9.225], [8.223, 7.359, 7.776], [0.26, 7.228, 6.595], [1.817, 6.752, 6.63], [8.934, 8.699, 5.616], [9.321, 0.201, 11.696], [1.008, 1.335, 23.096], [5.137, 5.091, 19.457], [3.602, 3.085, 22.011], [10.164, 8.49, 19.31], [8.851, 6.585, 21.987], [4.023, 3.15, 19.892], [2.486, 4.834, 21.715], [6.355, 6.621, 19.188], [7.731, 4.836, 21.703], [2.586, 3.162, 18.299], [4.973, 3.089, 23.484], [7.415, 10.079, 23.521], [6.267, 1.334, 23.107], [9.138, 10.166, 19.973], [3.603, 6.587, 22.008], [5.404, 1.212, 19.464], [8.849, 10.085, 21.986], [2.16, 3.083, 23.532], [8.745, 3.985, 17.829], [1.386, 5.166, 18.314], [4.046, 8.291, 17.928], [6.268, 4.835, 23.104], [10.218, 3.085, 23.462], [1.012, 4.832, 23.098], [2.382, 3.431, 16.336], [6.811, 2.558, 18.595], [0.257, 6.507, 11.006], [5.013, 1.341, 21.525], [5.013, 8.335, 21.524], [7.416, 6.585, 23.518], [2.158, 6.585, 23.524], [3.866, 10.176, 19.822], [7.732, 8.334, 21.7], [10.26, 1.338, 21.506], [8.933, 2.969, 19.848], [9.004, 1.539, 17.924], [10.26, 8.339, 21.508], [9.308, 4.758, 15.627], [2.593, 6.92, 15.794], [6.269, 8.332, 23.102], [10.21, 4.711, 19.311], [7.416, 3.086, 23.52], [1.012, 8.336, 23.095], [3.809, 6.533, 19.879], [3.601, 10.088, 22.007], [4.972, 10.088, 23.479], [2.847, 10.058, 16.156], [2.157, 10.086, 23.528], [2.563, 9.866, 18.243], [9.487, 6.552, 19.762], [5.801, 2.247, 16.427], [6.365, 10.023, 19.152], [10.219, 6.586, 23.462], [4.972, 6.587, 23.484], [4.058, 4.872, 17.836], [5.358, 8.335, 19.421], [1.084, 10.0, 19.652], [8.471, 10.413, 16.593], [1.444, 8.059, 18.23], [2.774, 6.585, 17.687], [8.849, 3.086, 21.988], [0.017, 1.219, 19.418], [2.484, 1.337, 21.712], [10.26, 4.833, 21.51], [1.694, 1.268, 18.064], [2.487, 8.339, 21.714], [5.01, 4.84, 21.525], [0.979, 3.078, 19.616], [10.216, 10.091, 23.461], [7.731, 1.334, 21.709], [9.178, 8.935, 17.69], [2.372, 8.401, 14.51], [2.952, 2.534, 15.503], [7.251, 3.547, 16.039], [2.051, 1.584, 14.997], [8.274, 2.713, 18.541], [8.424, 4.142, 16.412], [4.279, 2.495, 15.204], [1.984, 0.271, 15.325], [1.114, 9.947, 14.689], [9.313, 0.675, 14.914], [9.371, 9.93, 14.256], [8.858, 8.951, 15.072], [8.067, 3.629, 12.264], [6.624, 0.508, 16.301], [9.212, 6.845, 15.237], [10.312, 2.792, 14.811], [3.714, 8.837, 13.13], [4.367, 1.706, 17.831], [9.607, 7.006, 10.513]]}, "structure_after_r2SCAN": {"cell_angstrom": [10.5, 10.5, 29.0], "elements": "O O O O O Si Si O O O O O O O Si O O Si O O O Si Si Si Si O O Si O O O Si O Si O O O O O O O Si O O O Si O Si O O Si Si O O Si O Si O O Si Si O O O Si O Si O O Si O Si Hf Hf Hf Hf Hf O O O O Hf O O Hf O Hf Hf Hf O O O O Hf O Hf O O O O O O O O O O O O O O O Hf Hf O Hf O Hf O O O Hf O Hf O O O O Hf O Hf O Hf Hf Hf O O O O O O O O O Hf B O O B B O B O O B O O O Ag Ag O O B", "tags": "111011110011111000011110100010110000011011011000010000010010110001100001212121212122212122111222111222212211211212212212111122111111212212212211111111111111111111", "positions_angstrom": [[1.258, 7.887, 13.142], [2.508, 7.563, 10.629], [2.136, 4.434, 10.191], [6.349, 4.383, 5.95], [6.924, 9.064, 9.313], [1.591, 7.02, 11.85], [1.822, 4.293, 11.768], [5.273, 9.976, 11.116], [3.03, 7.819, 6.302], [0.044, 4.913, 8.681], [10.261, 0.099, 10.334], [8.523, 6.23, 10.792], [7.803, 0.003, 11.315], [6.202, 5.306, 11.734], [3.877, 9.989, 11.91], [4.617, 9.996, 6.471], [5.6, 1.878, 5.956], [1.66, 4.864, 8.737], [2.139, 3.711, 7.705], [2.269, 5.675, 12.444], [6.816, 7.965, 11.701], [6.558, 3.724, 11.631], [2.49, 8.849, 9.638], [7.954, 4.515, 6.214], [6.943, 6.512, 10.99], [3.749, 8.804, 8.651], [10.024, 2.492, 7.636], [2.183, 3.877, 6.084], [6.523, 3.076, 10.125], [4.959, 3.397, 8.03], [9.665, 9.791, 12.949], [9.452, 3.176, 11.638], [3.728, 3.622, 5.654], [8.817, 10.15, 6.35], [9.662, 0.844, 5.619], [1.021, 2.878, 5.488], [1.15, 9.013, 8.649], [5.435, 2.953, 12.488], [6.302, 6.532, 9.504], [2.187, 6.271, 8.142], [0.257, 4.005, 12.104], [4.05, 2.304, 11.946], [5.723, 0.973, 8.429], [9.495, 8.247, 9.915], [2.705, 10.016, 10.758], [6.803, 7.678, 8.501], [1.872, 5.429, 5.675], [10.202, 9.527, 9.133], [5.679, 7.827, 7.332], [3.812, 0.901, 12.676], [5.149, 3.364, 6.402], [10.038, 2.383, 6.008], [9.385, 9.998, 7.852], [8.171, 4.303, 7.83], [5.798, 0.552, 6.847], [4.155, 2.155, 10.314], [9.48, 3.697, 8.578], [8.848, 3.365, 5.468], [9.689, 1.708, 12.216], [4.233, 8.568, 7.137], [6.728, 9.383, 10.886], [9.284, 3.108, 10.042], [7.244, 10.468, 6.467], [8.555, 5.945, 5.698], [9.135, 7.288, 6.417], [2.752, 3.148, 12.363], [5.348, 2.37, 9.224], [8.223, 7.359, 7.776], [0.26, 7.228, 6.595], [1.817, 6.752, 6.63], [8.934, 8.699, 5.616], [9.367, 0.235, 11.686], [1.268, 1.536, 23.076], [5.391, 5.274, 19.428], [3.862, 3.286, 21.991], [10.412, 8.696, 19.282], [9.111, 6.786, 21.968], [4.242, 3.355, 19.888], [2.746, 5.034, 21.696], [6.576, 6.826, 19.137], [7.991, 5.037, 21.684], [2.778, 3.368, 18.306], [5.233, 3.29, 23.465], [7.675, 10.28, 23.501], [6.527, 1.534, 23.088], [9.36, 10.365, 19.957], [3.863, 6.788, 21.989], [5.622, 1.413, 19.433], [9.109, 10.286, 21.967], [2.42, 3.283, 23.512], [8.923, 4.221, 17.837], [1.624, 5.371, 18.344], [4.27, 8.491, 17.905], [6.528, 5.036, 23.085], [10.477, 3.285, 23.443], [1.272, 5.033, 23.078], [2.479, 3.621, 16.354], [7.002, 2.809, 18.63], [0.242, 6.594, 11.094], [5.272, 1.542, 21.506], [5.273, 8.536, 21.504], [7.676, 6.786, 23.499], [2.418, 6.786, 23.505], [4.108, 10.364, 19.807], [7.992, 8.535, 21.68], [10.52, 1.539, 21.486], [9.147, 3.184, 19.842], [9.177, 1.779, 17.92], [10.52, 8.54, 21.488], [9.449, 5.004, 15.639], [2.793, 7.094, 15.807], [6.529, 8.533, 23.083], [10.427, 4.924, 19.294], [7.676, 3.287, 23.501], [1.272, 8.537, 23.076], [4.062, 6.724, 19.858], [3.861, 10.289, 21.988], [5.232, 10.289, 23.46], [2.939, 10.214, 16.144], [2.417, 10.286, 23.509], [2.777, 10.053, 18.231], [9.712, 6.762, 19.744], [5.911, 2.557, 16.417], [6.585, 10.225, 19.069], [10.478, 6.787, 23.442], [5.232, 6.787, 23.464], [4.297, 5.041, 17.816], [5.582, 8.535, 19.388], [1.31, 10.204, 19.647], [8.61, 10.668, 16.587], [1.694, 8.235, 18.262], [3.012, 6.77, 17.687], [9.109, 3.287, 21.968], [0.221, 1.415, 19.388], [2.744, 1.538, 21.693], [10.52, 5.034, 21.49], [1.902, 1.465, 18.076], [2.747, 8.54, 21.695], [5.27, 5.04, 21.505], [1.174, 3.278, 19.601], [10.476, 10.292, 23.442], [7.991, 1.535, 21.69], [9.554, 9.274, 17.636], [2.511, 8.536, 14.492], [3.039, 2.714, 15.515], [7.332, 3.914, 16.097], [2.139, 1.761, 15.028], [8.466, 2.95, 18.545], [8.552, 4.421, 16.44], [4.363, 2.688, 15.206], [2.097, 0.427, 15.283], [1.276, 10.108, 14.585], [9.477, 0.849, 14.912], [9.421, 10.094, 14.264], [8.82, 9.169, 15.085], [8.042, 3.64, 12.265], [6.783, 0.86, 16.292], [9.218, 7.075, 15.223], [10.458, 3.028, 14.895], [3.826, 8.871, 13.07], [4.545, 1.921, 17.833], [9.593, 7.057, 10.572]]}, "run_times": ["melt and quench of 2 cells with the learned potential PET-MAD, 64 runs (162 atoms): 2,825 to 5,617 s each on 4 vCPUs (AMD EPYC, Intel Xeon).", "r²SCAN relaxation, 127 runs (162 atoms): 125 to 1,172 s each on 16 vCPUs (AMD EPYC, Intel Xeon).", "HSE06 single point, 4 runs (162 atoms): 470 to 717 s each on 16 vCPUs (AMD EPYC, Intel Xeon)."]}